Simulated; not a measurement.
{"formula": "Cs4RbK3H8", "space_group": "R-3m", "property": "refractive index and optical absorption", "method": {"name": "r²SCAN+rVV10 by independent particles, moved to HSE06's gap, without excitons, local fields, phonons or spin–orbit coupling", "program": "dft", "known_error": "In our tests on 54 crystals with direct gaps over 1.2 eV, it missed the refractive index measured below the gap by 3% on average, while Abbe numbers were about a quarter too high, and absorption near the edge was often only half the measured."}, "notes": ["The onsets share the error of HSE06's gap. In our tests on 150 semiconductors to which it gave 1 to 4 eV, HSE06 missed the measured gap by 0.3 eV on average, and was up to about 1 eV too narrow in ionic ones.", "The remaining notes are on the crystal's structure and ground state.", "The gap in r²SCAN+rVV10 is typically 20 to 30% too narrow, by our tests."], "values": {"refractive_index_at_long_wavelengths": 1.67, "electronic_permittivity": 2.77, "refractive_index_at_589_nm": 1.72, "birefringence_at_long_wavelengths": 0.004, "birefringence_at_589_nm": 0.004, "abbe_number": 16, "onset_of_direct_absorption_at_1_per_μm_eV": 3.51, "onset_above_band_gap_eV": 0.1, "onset_of_direct_absorption_at_10_per_μm_eV": 4.01, "direct_absorption_at_589_nm_per_μm": 0, "efficiency_of_an_ideal_solar_cell_0.5_μm_thick_by_direct_absorption_percent": 1.3}, "structure": {"cell": {"a": 8.406, "c": 21.124}, "sites": [["Cs", "3a", 0, 0, 0], ["Cs", "9e", 0.5, 0, 0], ["Rb", "3b", 0, 0, 0.5], ["K", "9d", 0.5, 0, 0.5], ["H", "6c", 0, 0, 0.241], ["H", "18h", 0.1639, 0.8361, 0.0914]], "relaxed_in": "r²SCAN+rVV10", "starting_structure": "a calculated one from the Alexandria database"}, "ground_state": {"method": "r²SCAN+rVV10", "program": "dft", "energy_above_hull_meV_per_atom": 18, "magnetic_order": "none"}, "notes_on_the_results": {"notes": ["Every transition is moved up by 0.68 eV, which makes the least direct gap 3.41 eV, as in HSE06. That is also its band gap. The calculated cell is nearly 4 copies of a smaller one, whose bands it folds together, so the least direct gap here may be an indirect gap of that smaller cell.", "The transition across r²SCAN+rVV10's least direct gap, at Γ in this cell's folded zone, is weak: its Kane energy 2|p|²/m is 0.23 eV, as a mean over polarisations (0.00 across c and 0.70 along c). The first transition at that point whose mean Kane energy is 1 eV or more lies 0.08 eV higher.", "The polarisations' onsets lie close together: their spread, from where one reaches 1 per μm to where all do, is 0.02 eV.", "Up to 10 eV, the mean ε₂, smoothed by 0.1 eV, has peaks of 2.5 at 5.6 eV, 2.9 at 6.7 eV and 3.2 at 7.8 eV."]}, "run_times": {"this_property": ["HSE06 single point with band energies (16 atoms, 3×3×3 k-mesh, bands at 3 k-points): 17 s on 16 vCPUs (Intel Xeon).", "r²SCAN+rVV10 single point with independent-particle optics (16 atoms, 50 k-points, 118 bands, k·p interpolation between the k-points): 26 s on 4 vCPUs (AMD EPYC).", "r²SCAN+rVV10 single point with independent-particle optics (16 atoms, 50 k-points, 1 k-point for the optics, 34 empty bands): 16 s on 4 vCPUs (AMD EPYC).", "Together these used 7.3 vCPU-minutes."]}}